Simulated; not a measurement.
{"formula": "Ag2TcBr6", "space_group": "R-3", "property": "effective masses", "method": {"name": "r²SCAN+rVV10 without spin–orbit coupling or phonons, as the bare bands' conductivity masses, averaged over each edge's carriers at 300 K", "program": "The DFT code and BoltzTraP2 26.3.1", "known_error": "We have no test on magnets or on bands as narrow as its holes', whose masses depend strongly on the functional, and whose real carriers often hop as small polarons."}, "notes": ["A carrier's mass is the harmonic mean over directions.", "The distance to the next band is the least at one k-point, among the states within 0.1 eV of the edge.", "The masses are averaged over magnetic domains.", "The moments are held in their order, which a real crystal may have lost at 300 K. Another order, even of nearly the same energy, can halve or double a heavy mass.", "The remaining notes are on the crystal's structure and ground state.", "Without a U, the gap in r²SCAN+rVV10 of a compound with moments on an open d shell can be several times too narrow.", "r²SCAN+rVV10 can choose the wrong magnetic order, or give one to a crystal that really has none."], "caution": "Some of these results are doubtful; see the notes after them.", "values": {"electron_mass_mₑ": 2.8, "electron_masses_by_direction_mₑ": {"in the ab plane": 2.3, "along c": 5.7}, "electron_density_of_states_mass_mₑ": 5.3, "effective_density_of_conduction_states_at_300_K_per_cm3": 3e+20, "distance_to_the_next_conduction_band_of_its_spin_eV": 0.05, "hole_mass_mₑ": 4.2, "hole_masses_by_direction_mₑ": {"in the ab plane": 3.4, "along c": 7.9}, "hole_density_of_states_mass_mₑ": 6.3, "effective_density_of_valence_states_at_300_K_per_cm3": 3.9e+20, "distance_to_the_next_valence_band_of_its_spin_eV": 0.0}, "structure": {"cell": {"a": 6.854, "c": 17.69}, "sites": [["Ag", "6c", 0, 0, 0.3045], ["Tc", "3a", 0, 0, 0], ["Br", "18f", 0.0324, 0.3139, 0.0833]], "relaxed_in": "r²SCAN+rVV10", "starting_structure": "a calculated one, made by putting other elements into a structure from the Materials Project or the Crystallography Open Database and relaxing it with the learned potential PET-OMat"}, "ground_state": {"method": "r²SCAN+rVV10", "program": "dft", "energy_above_hull_meV_per_atom": 0, "magnetic_order": "antiferromagnetic"}, "notes_on_the_results": {"notes": ["The gap of these bands, 1.13 eV, is well under HSE06's, 2.04, so their edges may be other states than the real ones, or have other shapes.", "The magnetic cell is twice as large as the crystal's primitive cell. That folds the bands, so the next band can be the same one, brought from another wavevector.", "The interpolation failed our checks on a uniform k-mesh of 108 points, so these masses are from one of 288, with any finer points near the band edges.", "The remaining notes are on the crystal's structure and ground state.", "The crystal's relaxation moved far from the starting structure.", "A non-collinear magnetic order, of which none was calculated, is likely to be lower.", "In its magnetic order, a distortion shifts atoms by up to 0.01 Å, which is averaged out in the structure that is given."]}, "run_times": {"this_property": ["r²SCAN+rVV10 single point with band energies, 18 runs (18 atoms, 108 k-points, spin-polarised): from 12 s (bands at 1 k-point) to 2.9 min (bands at 320 k-points) on 16 vCPUs, summing to 16 min.", "BoltzTraP2, band interpolation and Boltzmann transport (18 atoms, 22 bands, 620 irreducible k-points): 63 s on 4 vCPUs (AMD EPYC).", "BoltzTraP2, band interpolation and Boltzmann transport (18 atoms, 22 bands, 1,932 irreducible k-points): 2.5 min on 32 vCPUs (Intel Xeon).", "Together these used 5.6 vCPU-hours."]}}